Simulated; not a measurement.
{"formula": "BaAg2MnV2O8", "space_group": "P-3", "property": "surface energy and band edges", "of": {"face": "(1 0 -1 0)", "termination": "AgO (out of AgVO2), with VO (out of AgVO2) at 1.60 Å and O at 2.00 Å beneath it as cut"}, "method": {"name": "r²SCAN+U (U = 1.7 eV on Mn and 1 eV on V) on a slab, with HSE06 for the band edges that are marked so", "program": "dft", "known_error": "Magnets with a gap are untested, and on ten faces of other crystals ionisation energies were on average 0.8 eV too low in r²SCAN and 0.4 eV off in HSE06, and up to 1.7 and 1.1 too low. No slab in those tests had a U."}, "notes": ["The slab was started in the crystal's magnetic order, and no other was tried at the face.", "The band edges are the crystal's own, and leave out the face's states in the gap.", "The moments are sizes, for each element's outermost atoms, however deep those lie. Each is within a sphere whose radius is about 0.4 of its atom's shortest bond, so a change in that bond at the face changes the value by that alone.", "The cut isn't flat, but goes round some atoms.", "The cut breaks 9.9 Ag–O (2.32 to 2.43 Å), 9.9 Ba–O (2.86 to 3.21 Å) and 4.9 Mn–O (2.14 Å) bonds per nm², for the two new faces together.", "With a U, the d or f electrons at a face may have several states, and no other was sought.", "The slab is bare and stoichiometric. A learned potential (PET-OMat) chose its cut and starting positions, from which r²SCAN+U relaxed it, with its middle held. A reconstruction may have been missed.", "The remaining notes are on the crystal's structure and ground state.", "In our tests on oxides, the gap in r²SCAN with a U missed measured ones by 0.5 eV on average, and was about as often too wide as too narrow.", "r²SCAN+U can choose the wrong magnetic order, or give one to a crystal that really has none."], "caution": "The crystal's structure or ground state is in some doubt; see the notes after the results.", "values": {"surface_energy_J_per_m2": 0.81, "ionisation_energy_eV": 5.85, "electron_affinity_eV": 3.28, "ionisation_energy_hse06_eV": 6.4, "electron_affinity_hse06_eV": 2.93, "gap_at_face_eV": 2.4, "filled_surface_states_above_valence_top_eV": 0.16, "tensile_surface_stress_averaged_over_directions_N_per_m": 0.1, "outer_atoms_move_out_from_slab_middle_A": {"O": -0.03, "Ag": -0.33}, "moment_within_spheres_of_topmost_atoms_μB": {"Mn": 4.09}, "their_moment_within_spheres_in_the_crystal_μB": {"Mn": 4.18}}, "structure": {"cell": {"a": 5.557, "c": 7.286}, "sites": [["Ag", "2d", "1/3", "2/3", 0.3183], ["Ba", "1a", 0, 0, 0], ["Mn", "1b", 0, 0, 0.5], ["V", "2d", "1/3", "2/3", 0.7548], ["O", "2d", "1/3", "2/3", 0.9848], ["O", "6g", 0.0866, 0.3366, 0.6821]], "relaxed_in": "r²SCAN+U (U = 1.7 eV on Mn and 1 eV on V)", "starting_structure": "a measured one from the Crystallography Open Database", "slab": {"atoms": 70, "thickness_A": 24.1, "surface_cell": {"a": 5.56, "b": 7.29, "gamma": 90.0}}}, "ground_state": {"method": "r²SCAN+U", "program": "dft", "energy_above_hull_meV_per_atom": 8, "magnetic_order": "ferromagnetic", "kind_of_order_is_decided_in_this_method": false}, "notes_on_the_results": {"notes": ["Another cut of this face gives 0.72 J/m².", "The remaining notes are on the crystal's structure and ground state.", "The magnetic order is undecided, since the lowest states are too close to rank with confidence.", "The gap depends on the order: in r²SCAN+U and on the same k-points, another state, with opposed spins and no net moment, has a gap that is 0.06 eV wider."]}, "run_times": {"this_property": ["The learned potential PET-OMat, first guess at the structure, which DFT may not use (14 atoms): 9 s on 4 vCPUs (AMD EPYC).", "The learned potential PET-OMat, screening and relaxations of candidate slabs, 4 runs: from 2.7 min (at most 96 atoms, 1 face) to 11 min (at most 96 atoms, 12 faces) on 16 vCPUs (AMD EPYC), summing to 23 min.", "r²SCAN+U relaxation in a fixed cell, 8 runs (spin-polarised, cell with vacuum): from 63 s (42 atoms, 9 k-points, 8 steps) to 2.8 min (84 atoms, 6 k-points, 8 steps) on 16 vCPUs (AMD EPYC), summing to 13 min.", "r²SCAN+U single point, 12 runs (spin-polarised): from 20 s (42 atoms, 6 k-points, cell with vacuum) to 1.9 min (84 atoms, 8 k-points, cell with vacuum) on 16 vCPUs (AMD EPYC), summing to 11 min.", "r²SCAN+U single point, 2 runs (14 atoms, spin-polarised): 29 s (60 k-points) and 33 s (72 k-points) on 4 vCPUs (AMD EPYC).", "r²SCAN+U single point with band energies, 4 runs (spin-polarised, cell with vacuum): from 2.9 min (70 atoms, 12 k-points, bands at 29 k-points) to 4.9 min (84 atoms, 8 k-points, bands at 22 k-points) on 16 vCPUs (AMD EPYC), summing to 16 min.", "r²SCAN+U single point with band energies (14 atoms, 36 k-points, bands at 1 k-point, spin-polarised): 16 s on 4 vCPUs (AMD EPYC).", "HSE06 single point with band energies (14 atoms, 36 k-points, bands at 1 k-point, spin-polarised): 32 s on 16 vCPUs (Intel Xeon).", "HSE06 single point, unfinished (56 atoms, 6 k-points, spin-polarised, cell with vacuum): 5.0 h on 16 vCPUs (AMD EPYC).", "HSE06 single point, 2 runs (42 atoms, 6 k-points, spin-polarised, cell with vacuum): 33 to 39 min each on 16 vCPUs (AMD EPYC).", "Together these used 116 vCPU-hours.", "These runs were for 4 cuts of its faces together."]}}